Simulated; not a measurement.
{"film": "amorphous InGaZnO₄ of low density (5.53 g/cm³)", "defect": "one Cl in place of an O", "series": "Cl atoms in place of O in amorphous InGaZnO₄ of low density (5.53 g/cm³), from site to site", "method": "Plane-wave PAW DFT in our DFT code, at the one k-point (¼, ¼, ¼) and at the film's own fixed lattice. r²SCAN found the structures, with the middle of a smooth cutoff at 330 eV in the searches and then at 540 eV. HSE06, DD-PBE0 and HISS are single points at those structures, at 510 eV. DD-PBE0 has 1/ε∞ = 0.292 of exact exchange, by the film's calculated ε∞, and HISS is a double range-separated hybrid. An even number of electrons was relaxed without spin, and then tested for a lower magnetic state in r²SCAN, but not in the hybrids. \"HSE06, relaxed\" is no single point, but has each structure converged again in HSE06. At each charge DFT relaxed starting structures about the site. Where a first round of those gave a form of the wanted sort, with an even number of electrons, a learned potential proposed more. The lowest form of that sort was taken, which needn't be the lowest in the cell. Where hops were searched, it then settled, step by step, into any lower minimum that it reaches with its charge kept, either over less than 0.2 eV or, if that minimum is no hop away, by a way no higher than its lowest hop. The film wasn't annealed about it. At +1 it's the ion Cl⁻ at the chosen O's site, or within 2.5 Å of it. At −1, r²SCAN searched for a form that traps two further electrons on metals, of which one lies within 4.2 Å of that site or of the ion. Where there is none, or the level (+1/−1) lies over the conduction edge, it's a shallow donor as far as this search shows, and any such trap is at most metastable. Its starts had the ion at or beside its site, so that form and level are for an ion that has had no time to diffuse away. Parting into a neutral vacancy and a distant ion is often lower, and is estimated apart, where both were calculated. That adds the vacancy's formation energy to that of the added ion that is its cell's lowest in r²SCAN, with no interaction or barrier. Charge 0 wasn't searched, since all three traps of one electron that we tested gave it to the band in a larger cell. A formation energy has the Fermi level at the same method's conduction edge, counts Cl from ½Cl₂ and O from ½O₂ at rest, and has Kumagai and Oba's correction for a charge's images. A level (q/q′) is the Fermi level at which those charges' lowest forms tie. Unless they say otherwise, levels are counted from the same method's conduction edge in the perfect cell, with its atoms at rest, so a positive one is in the band. The valence edge is that cell's highest filled level, and a level under it means that the holes would rather be in the band. Two charges' forms may lie at different places, and what is calculated from both then includes the energy of that move. The edges are from a 2×2×2 mesh through Γ. Electrons that spread over more than a quarter of the atoms are the band's, and give no value. Atoms' charges and spins, lengths and harmonic wavenumbers are r²SCAN's, the last with all but the defect's own atoms held. A free energy adds the ideal gases, those atoms' modes and an O₂'s spin states, less the chosen O's three modes for each O of the film that those atoms include or replace, and no other change in the film's vibrations or edges. To see whether the glass itself had relaxed, each of r²SCAN's forms was undone and relaxed, which can miss a gain. A form one hop away wasn't, and may include one. It's the end of a hop that was recorded, and others may end lower. In, Ga and Zn count as bonded to O, F or N within 2.65, 2.35 and 2.5 Å, and to Cl within 0.35 more. Two anions are bonded within 2.1 Å, or 2.3 with Cl. A metal's count of O leaves out an added O₂. Its bond to O is broken or made if it passes that length by 0.15 Å on both sides. Coordinates are in Å from the middle of the defect's anions, or from the O that has most of a lone hole, as are a form's distances to the chosen site and to other forms. The film's change leaves out any atom that is added or taken out, with its bonds.", "film's_making": "The film is modelled by 8 cubic, periodic and stoichiometric cells of 168 atoms, with no surface and no hydrogen of their own. A learned potential cooled each from a melt, at 10 K/ps from 1,900 to 700 K, in a swollen box that it then released, which left it less dense, with wider voids. r²SCAN relaxed the cells to zero pressure, though a cube keeps a shear stress of about 1 GPa, and aged them: it put a vacancy (neutral, and +2) or a proton at each O, or a hydride beside each metal atom, relaxed, undid that and relaxed again, and kept any form that was over 0.04 eV lower with no O–O or metal–metal bond. A wider search can still find lower ones. A sputtered or ALD film isn't made so, and its structure may differ.", "known_errors": "At 30 sites of ten such defects in three compositions, r²SCAN's search was repeated with up to twice the starts and other random shakes. Of their 55 forms, 51 kept their energy within 0.05 eV. The other four differed by 0.3 to 0.5 eV (20 to 35% of r²SCAN's mean gap), two each way, so a search can miss a lower form. The two that fell were among the five traps beside F or Cl, so the level (+1/−1) may well be too high, there by 0.15 eV. In cells four times as large, relaxed again in r²SCAN at the lower cutoff and with no new search, 55 formation energies moved by 0.13 eV, and 39 levels by 0.12 (root mean squares; both about 9% of that gap). Those of charged added O, of two holes and of two trapped electrons moved by up to 0.5. At the same structures, 16 r²SCAN levels differed in VASP by 0.04 eV, and 47 formation energies by 0.08 (root mean squares; 3 and 6% of that gap). At 15 sites this defect's formation energy at +1 was higher there, by 0.13 eV (9%) on average, for a reason that we haven't traced. From each method's conduction edge, 27 two-electron levels of added O, and of N, F or Cl in an O's place, lay on average 0.60 eV higher in r²SCAN than in the RPA with G₀W₀'s edge, and 0.42 higher in HSE06 (20 and 14% of G₀W₀'s gap). DD-PBE0's and HISS's differed from the RPA's by 2 and 4% of it (root mean squares).", "lab_check": "No energy or level of this defect in an amorphous film was compared with a measurement, so those and their trends with composition are unchecked. In crystals, the enthalpies of making ZnCl₂, GaCl₃ and InCl₃ from their metals' oxides and Cl₂, with O₂ given off, were compared with measured ones, at 298 K and with r²SCAN's harmonic modes. HSE06's were 0.06 eV off for each Cl (a root mean square; 25% of these small enthalpies), within our bar of 0.2 eV, r²SCAN's 28%, DD-PBE0's 24% and HISS's 9%. HSE06's changes between metals were off by 12% of the measured changes, within our bar of 50%. None has dispersion, which would lower these open crystals, so errors may cancel there. HSE06's gap of amorphous InGaZnO₄ is 21% under measured ones, and DD-PBE0's and HISS's are 8 to 9% over.", "cell": {"atoms": "In24 Ga24 Zn24 O96", "side_Å": 12.94, "film's_density_g/cm³": 5.53}, "site": "cell 2, site 166 (In3Ga), an O that was chosen at random, apart from its cell's others", "that_O_in_the_perfect_film": {"its_metals_(and_how_many_O_each_has)": "Ga at 1.87 Å (4 O), In at 2.11 Å (5 O), In at 2.24 Å (6 O), In at 2.42 Å (5 O)", "Bader_charge_e": -1.32, "electron's_potential_energy_over_the_mean_at_O_eV": -0.03, "atoms_within_3.5_Å_of_it_xyz": "O 0.00 0.00 0.00; Ga -0.69 -0.25 -1.72; In -1.41 -0.74 1.38; In 0.25 1.95 1.07; In 2.37 -0.47 -0.16; O 2.23 1.59 0.12; O -0.66 0.76 2.61; O 0.31 1.02 -2.68; O 1.64 -2.37 0.47; O -0.55 -2.02 -2.12; O -2.41 0.40 -1.79; O -0.16 3.00 -0.70; O -2.37 -2.22 0.23; O 2.25 -1.19 -2.13; Zn 1.06 -2.86 -1.30; O -3.33 0.17 1.05"}, "cell's_gap_eV": {"r²SCAN": 1.25, "HSE06": 2.41, "DD-PBE0": 3.51, "HISS": 3.3, "HSE06, relaxed": 2.49}, "calculated_static_permittivity_in_the_correction": 11.0, "charges": [{"charge": "+1", "starting_structures": "26", "it_is": "a chloride ion", "its_anions": [{"atom": "Cl", "its_metals_(and_how_many_O_each_has)": "In at 2.45 Å (5 O), Ga at 2.47 Å (4 O), In at 2.62 Å (5 O), In at 2.75 Å (4 O)", "Bader_charge_e": -0.66}], "from_the_chosen_site_Å": 0.27, "film's_change": {"furthest_move": "Ga by 0.86 Å", "move_over_0.5_Å": "1 Ga and 1 Zn", "bonds_broken": "1 Zn–O", "bonds_made": "1 Ga–O and 1 Zn–O"}, "atoms_within_3.5_Å_xyz": "Cl 0.00 0.00 0.00; In -1.51 -0.64 1.83; Ga -0.68 -0.35 -2.35; In 0.41 2.20 1.36; In 2.73 -0.36 -0.01; O 0.45 1.15 -2.54; O 2.35 1.67 0.35; O -0.47 -2.12 -1.98; O -0.49 0.91 2.79; O 1.88 -2.23 0.63; O -2.32 0.41 -1.99; O -2.32 -2.10 0.52; O 0.02 3.16 -0.46; Zn 1.22 -2.75 -1.09; O 2.41 -1.08 -1.96; O -3.24 0.34 1.10", "its_own_atoms'_wavenumbers_cm⁻¹": [308, 256, 180], "formation_energy_eV": {"r²SCAN": 2.23, "HSE06": 2.55, "DD-PBE0": 3.0, "HISS": 3.07, "HSE06, relaxed": 2.58}, "of_which_the_images'_correction_in_r²SCAN_eV": 0.11, "to_add_for_a_free_energy_eV": {"against": "1 bar of Cl₂ and 0.2 bar of O₂", "100 °C": -0.03}}, {"charge": "−1", "starting_structures": "56, of which 37 shared their charge with a band, or had no bond to hold it", "it_is": "a chloride ion, with two electrons trapped near it", "its_anions": [{"atom": "Cl", "its_metals_(and_how_many_O_each_has)": "Ga at 2.46 Å (4 O), In at 2.57 Å (5 O), In at 2.67 Å (3 O), In at 2.93 Å (4 O)", "Bader_charge_e": -0.68}], "trapped_electrons": {"of_the_highest_filled_level": "In with 3 O has 21% (and gains 0.65 e), In with 4 O has 16% (and gains 0.48 e)", "closest_of_those_metals": "In–In at 2.73 Å, against 3.13 in the perfect film"}, "from_the_chosen_site_Å": 0.46, "film's_change": {"furthest_move": "O by 1.61 Å", "move_over_0.5_Å": "3 O, 2 Zn, 1 In and 2 Ga", "bonds_broken": "2 In–O and 3 Zn–O", "bonds_made": "3 Ga–O and 2 Zn–O"}, "atoms_within_3.5_Å_xyz": "Cl 0.00 0.00 0.00; Ga -0.43 -0.15 -2.42; In 0.52 2.20 1.23; In -1.25 -0.87 2.19; O -0.27 -1.94 -2.14; In 2.91 -0.25 -0.12; O -0.43 0.99 2.73; O 2.08 -2.07 0.51; O 2.45 1.74 0.22; O 0.70 1.34 -2.61; O -2.07 0.63 -2.13; O -2.95 0.17 1.05; Zn 1.40 -2.56 -1.23; O 0.20 3.25 -0.60; In -3.26 -0.69 -0.90; O 2.61 -0.92 -2.10", "its_own_atoms'_wavenumbers_cm⁻¹": [271, 224, 173], "trapped_electrons'_Kohn–Sham_level_from_the_conduction_edge_eV": {"r²SCAN": -0.76, "HSE06": -1.44, "DD-PBE0": -2.42, "HISS": -2.03, "HSE06, relaxed": -1.52}, "formation_energy_eV": {"r²SCAN": 3.66, "HSE06": 3.58, "DD-PBE0": 3.19, "HISS": 3.64, "HSE06, relaxed": 3.54}, "of_which_the_images'_correction_in_r²SCAN_eV": 0.1, "to_add_for_a_free_energy_eV": {"against": "1 bar of Cl₂ and 0.2 bar of O₂"}}], "between_the_charges'_forms_in_r²SCAN_Å": {"+1 and −1": 0.3}, "levels_from_the_conduction_edge_eV": {"(+1/−1)": {"r²SCAN": 0.71, "HSE06": 0.52, "DD-PBE0": 0.09, "HISS": 0.29, "HSE06, relaxed": 0.48}}, "stablest_of_these_charges_at_the_conduction_edge,_before_any_hop": {"r²SCAN": "+1", "HSE06": "+1", "DD-PBE0": "+1", "HISS": "+1", "HSE06, relaxed": "+1"}, "those_methods_agree_on_it": true, "formation_energy_of_this_site's_bare_vacancy,_before_any_settling_elsewhere,_by_charge_eV": {"+2": {"r²SCAN": 3.34, "HSE06": 3.61, "DD-PBE0": 4.66, "HISS": 4.89, "HSE06, relaxed": 3.67}, "0": {"r²SCAN": 3.74, "HSE06": 3.49, "DD-PBE0": 3.58, "HISS": 3.91, "HSE06, relaxed": 3.49}}, "energy_of_filling_it_from_½Cl₂,_with_electrons_at_the_conduction_edge_eV": {"from charge 0 to +1": {"r²SCAN": -1.51, "HSE06": -0.94, "DD-PBE0": -0.57, "HISS": -0.84, "HSE06, relaxed": -0.91}, "from charge +2 to +1": {"r²SCAN": -1.11, "HSE06": -1.06, "DD-PBE0": -1.65, "HISS": -1.82, "HSE06, relaxed": -1.09}}, "if_it_parts_into_that_vacancy_and_a_distant_ion": {"added_ions_compared_in_this_cell": 1, "formation_energy_of_the_lowest_at_−1_eV": {"r²SCAN": -0.62, "HSE06": -0.46, "DD-PBE0": -0.98, "HISS": -0.96, "HSE06, relaxed": -0.49}, "its_sum_with_the_neutral_vacancy's_eV": {"r²SCAN": 3.13, "HSE06": 3.03, "DD-PBE0": 2.59, "HISS": 2.95, "HSE06, relaxed": 3.0}, "that_sum_over_the_searched_form_at_−1_eV": {"r²SCAN": -0.53, "HSE06": -0.56, "DD-PBE0": -0.59, "HISS": -0.69, "HSE06, relaxed": -0.54}, "level_(+1/−1)_with_that_sum,_from_the_conduction_edge_eV": {"r²SCAN": 0.45, "HSE06": 0.24, "DD-PBE0": -0.21, "HISS": -0.06, "HSE06, relaxed": 0.21}}, "notes": ["At charge +1, the film doesn't go back once the defect is undone, but in r²SCAN stays 0.07 eV over where it began.", "In r²SCAN, HSE06, DD-PBE0, HISS and relaxed HSE06 it's a shallow donor here, unless the ion can leave its site behind, and this form at −1 is at most metastable."], "note_on_the_runs": "A run of rough relaxations has up to four, with the time of all and the steps of the longest.", "run_times": ["rough r²SCAN relaxations of a search, in our DFT code, 39 runs (168 atoms): 89 to 3,167 s each on 4 vCPUs (AMD EPYC, Intel Xeon).", "relaxations with a learned potential, and not DFT (168 atoms): 6 s on one shared H100.", "r²SCAN relaxation and single point, in our DFT code, 4 runs (168 atoms): 193 to 529 s each on 8 vCPUs (AMD EPYC, Intel Xeon).", "single points in HSE06, DD-PBE0, HISS, with the search for lower states, in our DFT code, 2 runs (168 atoms): 43 to 54 s each on one H100.", "HSE06 relaxation and single point, in our DFT code, 2 runs (168 atoms): 25 to 40 s each on one H100.", "r²SCAN force constants by finite differences, in our DFT code, 3 runs (168 atoms): 268 to 487 s each on 8 vCPUs (AMD EPYC, Intel Xeon).", "the molecule Cl₂ in each method, with its modes, in our DFT code (2 atoms): 701 s on 8 vCPUs (Intel Xeon).", "the molecule O₂ in each method, in our DFT code (2 atoms): 229 s on 8 vCPUs (AMD EPYC).", "rough r²SCAN relaxations of a search, in our DFT code (168 atoms): 52 s on 8 vCPUs (Intel Xeon).", "single points in HSE06, DD-PBE0, HISS, with the search for lower states, in our DFT code (168 atoms): 53 s on one H200.", "HSE06 relaxation and single point, in our DFT code (168 atoms): 19 s on one H200.", "single points in r²SCAN, HSE06, DD-PBE0, HISS, with the search for lower states, in our DFT code (168 atoms): 119 s on one H200.", "single points in HSE06, with the search for lower states, in our DFT code (168 atoms): 36 s on one H200."]}